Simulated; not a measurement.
{"formula": "RbNF6", "space_group": "R-3", "property": "band gap", "method": {"name": "HSE06, without phonons or spin–orbit coupling, but for the values that name the coupling", "program": "dft"}, "notes": ["Coordinates of k are in the reciprocal axes of the conventional cell."], "structure": {"cell": {"a": 7.214, "c": 7.187}, "sites": [["Rb", "3a", 0, 0, 0], ["N", "3b", 0, 0, 0.5], ["F", "18f", 0.0481, 0.1958, 0.6258]], "relaxed_in": "r²SCAN", "starting_structure": "a calculated one, made by putting other elements into a structure from the Materials Project or the Crystallography Open Database and relaxing it with the learned potential PET-OMat"}, "values": {"band_gap_eV": 4.62, "gap_type": "indirect", "valence_top_at": "zone-boundary point k = (0.5, 0, 0.5)", "conduction_bottom_at": "Γ", "least_direct_gap_eV": 4.66, "least_direct_gap_at": "Γ", "band_gap_with_spin_orbit_eV": 4.62}, "ground_state": {"method": "r²SCAN", "program": "dft", "energy_above_hull_meV_per_atom": 256, "band_gap_eV": 2.67, "magnetic_order": "none"}, "notes_on_the_results": {"notes": ["Spin–orbit coupling doesn't change the gap in r²SCAN on this structure, and so is taken not to change HSE06's."], "on_the_method": {"known_error": "In our tests on ten ionic halides to which it gave 4 to 6 eV, HSE06 was 1.1 to 2.6 eV narrower than the measured band gap."}}, "run_times": {"this_property": ["HSE06 single point with band energies (8 atoms, 100 k-points, bands at 2 k-points): 10 s on 16 vCPUs (AMD EPYC).", "r²SCAN+SOC single point with band energies (8 atoms, 100 k-points, with a search for the band edges over many further k-points): 10 s on 16 vCPUs (AMD EPYC).", "Together these used 5.3 vCPU-minutes.", "Of these, the runs added for a study of the band edges with spin–orbit coupling (methods run: r²SCAN+SOC) used 2.7 vCPU-minutes.", "A calculation may also rest on runs that weren't added for it."]}}